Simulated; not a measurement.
{"formula": "V2CoIr", "space_group": "P4/mmm", "property": "Mössbauer parameters", "of": {"nucleus": "193Ir"}, "method": {"name": "r²SCAN", "program": "dft", "known_error": "These runs use the DFT code's usual PAW data, as the ground state did."}, "notes": ["The hyperfine field rests on the calculated magnetic order, leaves out its orbital and dipolar parts, which can be as large, and isn't given as a value. It has hardly been tested at this nucleus, and may be several times off.", "Spin–orbit coupling is left out, which can move the gradients at and beside Ir. In our tests it moved some heavy elements' by next to nothing, and Bi's in Bi₂Se₃ by over half.", "The gradients are those of the magnetic state, whose order, uneven filling of the orbitals or slight distortion can give a site a gradient or an asymmetry that the structure's symmetry forbids.", "The remaining notes are on the crystal's structure and ground state.", "r²SCAN puts the magnetic metals Cr, Fe and Co too low in energy beside many of their compounds, so one that has been made can seem unstable, most of all where that element is among its competing phases.", "r²SCAN can give a metal moments that are too large, or that the real one lacks, and can choose the wrong order."], "values": {"sites": {"Ir": {"isomer_shift_mm_per_s": 2.04, "quadrupole_splitting_mm_per_s": 1.59, "Vzz_1e21_V_per_m2": 10.3, "asymmetry": 0, "Vzz_axis": "along c", "contact_hyperfine_field_T": null}}}, "structure": {"cell": {"a": 3.775, "c": 3.563}, "sites": [["V", "2e", 0, 0.5, 0.5], ["Co", "1a", 0, 0, 0], ["Ir", "1c", 0.5, 0.5, 0]], "relaxed_in": "r²SCAN", "starting_structure": "a calculated one from the Alexandria database"}, "ground_state": {"method": "r²SCAN", "program": "dft", "energy_above_hull_meV_per_atom": 119, "magnetic_order": "antiferromagnetic"}, "notes_on_the_results": {"notes": ["The parameters are for atoms at rest. Velocities are for the γ ray of 73 keV. The splitting has the sign of eQVzz, for the ground level's tabulated quadrupole moment Q of +751 mb (Stone, IAEA, INDC(NDS)-0833, 2021).", "At Ir the calculation gives a contact hyperfine field of size 9.8 T.", "By Löwdin's projections in the DFT code, Ir's d orbitals hold 7.97 electrons, and dxy + dx²−y² − (dxz + dyz)/2 − dz² is 0.00, with z along the axis of Vzz. These counts move charge from anions to cations, so they compare only between sites with like neighbours, and to about 0.03 electron. A positive imbalance makes Vzz more positive, but uneven p orbitals, which aren't counted, often outweigh it.", "The isomer shift is against Ir metal, from the density at the nucleus by a straight line that is fitted to the measured shifts of 7 sites. So few sites make the known error itself unsure, and five of them are complex ions, which we calculated in salts of our own choice."]}, "run_times": {"this_property": ["r²SCAN single point with electric field gradients (8 atoms, 3,600 k-points, spin-polarised): 45 s on 16 vCPUs (Intel Xeon).", "r²SCAN single point with electric field gradients on a coarser k-mesh as a check (8 atoms, 1,728 k-points, spin-polarised): 2.8 min on 4 vCPUs (Intel Xeon).", "r²SCAN single point (8 atoms, 2,028 k-points, spin-polarised): 23 s on 16 vCPUs (AMD EPYC).", "Together these used 29 vCPU-minutes."]}}